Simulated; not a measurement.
{"formula": "C15H18O2", "space_group": "P-1", "property": "Bader charges", "method": {"name": "r²SCAN+rVV10, with Bader's analysis of the density", "program": "our DFT code", "known_error": "In our tests on over 100 crystals, our DFT code's and VASP's mean charges of an element differed by 0.01 e in the median, and by about 0.3 e at most, in perchlorates, where our DFT code's match a calculation with all the electrons."}, "notes": ["Sites are numbered by element in the order of the structure's list, and are given only where an element's atoms differ by 0.05 e or more.", "A Bader charge is not an oxidation state: in a salt it's usually smaller, and in an alloy it also counts how the atoms share the space.", "Our own script averages the atoms' charges, and gives any maximum of the density on a bond between two like atoms of a non-metal or metalloid to those atoms.", "The remaining notes are on the crystal's structure and ground state.", "In a crystal of molecules, the gap in r²SCAN+rVV10 was typically 35 to 45% narrower than by G₀W₀ in our tests."], "caution": "The crystal's structure or ground state is in some doubt; see the notes after the results.", "structure": {"cell": {"a": 5.425, "b": 11.327, "c": 11.327, "alpha": 113.61, "beta": 99.44, "gamma": 88.62}, "sites": [["C", "2i", 0.0177, 0.1902, 0.1231], ["C", "2i", 0.0481, 0.8576, 0.686], ["C", "2i", 0.091, 0.2134, 0.9277], ["C", "2i", 0.0941, 0.6727, 0.4716], ["C", "2i", 0.0981, 0.2113, 0.2617], ["C", "2i", 0.0946, 0.3462, 0.6517], ["C", "2i", 0.1297, 0.8094, 0.5702], ["C", "2i", 0.1706, 0.2298, 0.0561], ["C", "2i", 0.1252, 0.4873, 0.7468], ["C", "2i", 0.1438, 0.8439, 0.1381], ["C", "2i", 0.2171, 0.868, 0.9445], ["C", "2i", 0.2829, 0.8958, 0.539], ["C", "2i", 0.298, 0.2876, 0.3379], ["C", "2i", 0.2962, 0.8854, 0.0738], ["C", "2i", 0.3046, 0.5095, 0.8725], ["H", "2i", -0.0582, 0.5227, 0.7698], ["H", "2i", 0.0353, 0.6118, 0.5172], ["H", "2i", 0.0302, 0.288, 0.6989], ["H", "2i", 0.1014, 0.9574, 0.7499], ["H", "2i", 0.2146, 0.2436, 0.8779], ["H", "2i", 0.1889, 0.545, 0.6985], ["H", "2i", 0.2737, 0.6397, 0.4411], ["H", "2i", 0.2056, 0.8568, 0.2387], ["H", "2i", 0.2759, 0.3103, 0.6257], ["H", "2i", 0.3554, 0.273, 0.104], ["H", "2i", 0.2351, 0.4593, 0.926], ["H", "2i", 0.3418, 0.8983, 0.8952], ["H", "2i", 0.3548, 0.2967, 0.4373], ["H", "2i", 0.4118, 0.3399, 0.3031], ["H", "2i", 0.3283, 0.6117, 0.9376], ["H", "2i", 0.4091, 0.0672, 0.5876], ["H", "2i", 0.479, 0.9302, 0.1243], ["H", "2i", 0.5111, 0.5265, 0.1476], ["O", "2i", 0.2904, 0.0197, 0.6154], ["O", "2i", 0.3988, 0.8523, 0.4462]], "relaxed_in": "r²SCAN+rVV10", "starting_structure": "a measured one from the Crystallography Open Database"}, "values": {"mean_charges_e": {"C": 0.09, "H": 0.06, "O": -1.24}, "charges_of_unlike_sites_e": {"C1": -0.01, "C2": -0.05, "C3": -0.04, "C4": 0.03, "C5": -0.01, "C6": 0.03, "C7": -0.01, "C8": -0.04, "C9": 0.04, "C10": -0.05, "C11": -0.05, "C12": 1.62, "C13": -0.07, "C14": -0.04, "C15": -0.01, "H1": -0.01, "H2": 0.02, "H3": 0.0, "H4": 0.09, "H5": 0.05, "H6": -0.02, "H7": 0.02, "H8": 0.07, "H9": 0.01, "H10": 0.05, "H11": 0.0, "H12": 0.04, "H13": 0.06, "H14": 0.05, "H15": 0.01, "H16": 0.66, "H17": 0.05, "H18": 0.0}, "mean_basin_volumes_Å3": {"C": 10.1, "H": 6.4, "O": 17.5}}, "ground_state": {"method": "r²SCAN+rVV10", "program": "our DFT code", "energy_above_hull_meV_per_atom": 145, "magnetic_order": "none"}, "notes_on_the_results": {"notes": ["The basins leave out 4% of the cell, where the density is under 0.001 electrons per bohr³.", "The remaining notes are on the crystal's structure and ground state.", "The crystal's relaxation moved far from the starting structure.", "Its volume ends 8% smaller than in the measured structure from which it began. The calculation leaves out thermal and zero-point expansion."]}, "run_times": {"this_property": ["Our DFT code, r²SCAN+rVV10 single point with Bader charges (70 atoms, 72 k-points): 35 s on 16 vCPUs (AMD EPYC)."]}}